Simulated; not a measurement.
{"formula": "CsVOCl4", "space_group": "C2", "property": "effective masses", "method": {"name": "r²SCAN+rVV10 without spin–orbit coupling or phonons, as the bare bands' conductivity masses, averaged over each edge's carriers at 300 K", "program": "The DFT code and BoltzTraP2 26.3.1"}, "notes": ["A carrier's mass is the harmonic mean over directions.", "The distance to the next band is the least at one k-point, among the states within 0.1 eV of the edge.", "Values are capped at 50 mₑ. A heavier mass is only rough, and the interpolation's noise can make it far too light.", "Coordinates of k are in the reciprocal axes of the conventional cell.", "The remaining notes are on the crystal's structure and ground state.", "The gap of a halide in r²SCAN+rVV10 is typically 25 to 35% too narrow, by our tests."], "caution": "Some of these results are doubtful; see the notes after them.", "values": {"electron_mass_mₑ": 5.8, "electron_masses_by_direction_mₑ": {"at 2° from c": 2.4, "along b": 13, "at 2° from the normal to the bc plane": "over 50"}, "electron_density_of_states_mass_mₑ": 7.6, "effective_density_of_conduction_states_at_300_K_per_cm3": 5.3e+20, "conduction_bottom_at": "zone-boundary point k = (1, 0, 0)", "distance_to_the_next_conduction_band_eV": 1.39, "hole_mass_mₑ": 3.6, "hole_masses_by_direction_mₑ": {"along c": 1.6, "normal to the bc plane": 6.0, "along b": 19}, "hole_density_of_states_mass_mₑ": 7.1, "effective_density_of_valence_states_at_300_K_per_cm3": 4.8e+20, "valence_top_at": "zone-boundary point k = (1, 0, 0)", "distance_to_the_next_valence_band_eV": 0.35}, "structure": {"cell": {"a": 10.985, "b": 5.092, "c": 6.947, "beta": 109.75}, "sites": [["Cs", "2a", 0, 0, 0], ["V", "2b", 0, 0.406, 0.5], ["O", "2b", 0, 0.0984, 0.5], ["Cl", "4c", 0.1478, 0.5106, 0.3545], ["Cl", "4c", 0.154, 0.5054, 0.8073]], "relaxed_in": "r²SCAN+rVV10", "starting_structure": "a calculated one from the Alexandria database"}, "ground_state": {"method": "r²SCAN+rVV10", "program": "dft", "energy_above_hull_meV_per_atom": 0, "magnetic_order": "none"}, "notes_on_the_results": {"notes": ["Electrons, whose edge lies at the zone-boundary point k = (1, 0, 0): 2.37 mₑ at 2° from c, 13.1 along b and 68 at 2° from the normal to the bc plane, with a harmonic mean of 5.84. Their density-of-states mass, with all bands and valleys, is 7.61 mₑ. At the edge's own wavevector, the next band lies 1.52 eV higher. Among the states within 0.1 eV of the edge, that vertical distance falls to about 1.39 eV.", "The gap of these bands, 1.45 eV, is well under HSE06's with spin–orbit coupling, 2.54, so their edges may be other states than the real ones, or have other shapes."], "on_the_method": {"known_error": "We have no test on bands as narrow as its electrons' and holes', whose masses depend strongly on the functional, and whose real carriers often hop as small polarons."}}, "run_times": {"this_property": ["r²SCAN+rVV10 single point with band energies, 2 runs (7 atoms, 60 k-points): 11 s (bands at 1 k-point) and 23 s (bands at 86 k-points) on 4 vCPUs (AMD EPYC).", "r²SCAN+rVV10 single point with band energies, 3 runs (7 atoms, 60 k-points): from 11 s (bands at 280 k-points) to 12 s (bands at 320 k-points) on 16 vCPUs (AMD EPYC), summing to 34 s.", "BoltzTraP2, band interpolation and Boltzmann transport (7 atoms, 3 bands, 342 irreducible k-points): 3 s on 4 vCPUs (Intel Xeon).", "Together these used 12 vCPU-minutes."]}}